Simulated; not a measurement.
{"material": "amorphous SiO₂/largely crystalline HfO₂ with an oxide layer of 75% La and 25% Tl", "family": "dipole layers between amorphous silica and largely crystalline hafnia", "design": {"dopant": "Tl", "codopant": "La", "share": 75}, "added_cations_1e14_per_cm2": {"La": 5.44, "Tl": 1.81}, "method": "Learned potentials made this structure. NEP89 quenched the two films, and PET-MAD relaxed them, and then, with every mass set to 25 u, melted the middle of the stack at 5000 K, held it at 3200 K for 4.5 ps, cooled it to 1400 K in 9 ps and then to 100 K, and relaxed it. r²SCAN at 500 eV (PAW, Γ point, dipole correction) then relaxed it for up to 12 steps, towards 0.12 eV/Å. Atoms tagged 0 stayed where the potentials put them, and those tagged 2 moved as one body. The undoped stacks' and crystalline oxides' values were calculated beforehand in the DFT code, with the same PAW files. A threshold shift is the vacuum step of a blank, which is the same stack with a layer of HfO₂, less this stack's.", "check_against_measurements": "This method missed its check: for six elements, differences between mean shifts were 0.32 V off, where 0.25 was allowed and predicting no change gives 0.44. That supports a large change's direction, and not its size. The other quantities are unchecked. No measured shift was compared for Tl.", "limits": "There is no silicon channel, gate metal or fixed charge, and the layer was put at the interface by hand. The potentials have no explicit long-range electrostatics. PET-MAD's energies favour large dipoles more than r²SCAN's do, so it probably exaggerates differences between layers. The slab's free faces can set its gap. The melt's height is fixed by an assumed volume for each oxide, which the added thickness mostly repeats.", "note": "This is one small glass. Its step scatters from glass to glass by 0.6 to 1.2 V, depending on the layer, so only the mean of many is a prediction. A state's shares are as the DFT code divides it among the atoms, and another division would give other shares.", "zero_of_the_shifts": "The blank only adds HfO₂ to HfO₂, which should shift nothing, yet its vacuum step lies 0.26 ± 0.05 V from that of the stack with no layer, for an unknown cause. So the zero of these shifts is unsure by about that much, and those from the blank were mostly more negative than the measured ones.", "threshold_shift_of_all_cells_V": {"mean": -0.825, "standard_error": 0.069, "cells": 127, "mean_from_the_stack_with_no_layer": -0.556}, "r2SCAN": {"vacuum_step_hafnia_less_silica_eV": -1.563, "slab_gap_eV": 4.144, "highest_filled_state_shares": {"O": 0.71, "Si": 0.01, "Hf": 0.01, "La": 0.03, "Tl": 0.24}, "lowest_empty_state_shares": {"O": 0.42, "Si": 0.0, "Hf": 0.55, "La": 0.03, "Tl": 0.0}, "threshold_shift_V": -0.295, "largest_force_left_eV_per_angstrom": 0.092, "dopants": {"La": {"effective_coordination_number": 5.02, "oxygen_bond_angstrom": 2.443, "share_of_its_oxygens_on_Si": 0.24, "share_of_its_oxygens_on_Hf": 0.72}, "Tl": {"effective_coordination_number": 5.23, "oxygen_bond_angstrom": 2.901, "share_of_its_oxygens_on_Si": 0.64, "share_of_its_oxygens_on_Hf": 0.27}}, "Si_O_Si_bridges": 45, "oxygens_on_one_Si": 6, "O_O_bonds": 0}, "structure_from_the_learned_potentials": {"cell_angstrom": [10.5, 10.5, 30.0], "elements": "O O Si O Si O O O O O Si Si O O O O O O O Si O O Si O O O O O Si O O O O Si O Si O Si O O Si O O O Si O O O Si O Si Si Si Si Si O O O O O O O O O Si Si Si Si O Si O Si Hf O O O Hf Hf O O O O O O Hf Hf O O O O O O O O O O O O O O O Hf Hf O O Hf Hf O O Hf Hf O O O Hf O O Hf Hf Hf O Hf O O O O O Hf O O Hf Hf O Hf O O O O Hf Hf O O Hf Hf O O O O La Tl O O O O La La La O La O Tl La", "tags": "000100110111100000111011001101010000010101100100101111111100111110000000112212212121222121111221222222112111122221221122112121122211211112121112111111111111111111", "positions_angstrom": [[3.497, 2.172, 6.474], [4.709, 10.22, 8.801], [0.591, 2.062, 8.836], [7.385, 2.516, 9.347], [2.102, 1.363, 6.484], [1.678, 7.81, 5.376], [0.868, 2.019, 10.392], [3.029, 3.4, 11.378], [9.574, 1.588, 8.492], [8.577, 0.387, 10.662], [6.978, 3.95, 9.875], [9.568, 4.948, 11.577], [5.664, 3.873, 10.812], [1.025, 2.388, 5.819], [9.637, 4.157, 6.567], [4.038, 8.484, 6.028], [7.383, 0.137, 8.443], [5.687, 0.768, 6.634], [4.581, 5.26, 12.55], [4.213, 4.469, 11.186], [9.979, 6.23, 10.644], [10.448, 8.305, 9.109], [4.569, 0.989, 9.818], [8.283, 4.347, 10.752], [1.365, 6.654, 7.757], [8.922, 6.267, 8.188], [8.137, 8.135, 10.142], [2.349, 7.8, 10.029], [2.509, 8.99, 6.134], [6.713, 9.518, 11.93], [2.26, 10.498, 5.609], [3.188, 0.632, 10.653], [4.19, 7.248, 8.405], [8.236, 1.189, 9.311], [9.948, 6.637, 5.841], [6.011, 10.142, 7.775], [7.526, 5.428, 6.147], [3.782, 7.045, 9.925], [5.747, 3.474, 6.549], [1.987, 9.585, 12.8], [4.978, 2.168, 7.088], [0.928, 7.605, 14.397], [0.399, 3.982, 11.87], [4.911, 2.234, 8.732], [9.001, 5.64, 6.696], [4.821, 7.492, 11.09], [5.216, 6.1, 6.509], [1.629, 1.094, 8.033], [2.255, 8.328, 13.839], [0.963, 3.523, 8.196], [2.853, 0.355, 12.25], [9.319, 7.199, 9.493], [5.879, 0.339, 12.436], [1.526, 2.836, 11.608], [4.731, 6.899, 12.625], [3.606, 5.449, 10.071], [3.234, 7.271, 13.118], [1.879, 1.639, 12.699], [6.573, 4.87, 8.602], [2.074, 9.091, 7.687], [5.9, 7.258, 13.649], [5.673, 1.148, 11.005], [9.301, 9.065, 12.336], [6.622, 1.002, 13.686], [8.199, 9.393, 11.238], [6.244, 4.941, 6.995], [4.938, 7.596, 7.037], [1.471, 7.997, 8.682], [6.199, 8.6, 7.309], [1.042, 6.544, 6.158], [1.518, 5.007, 5.874], [0.704, 3.779, 6.594], [3.808, 6.917, 19.57], [4.642, 2.815, 20.088], [6.346, 6.595, 22.809], [9.846, 4.072, 22.619], [9.028, 7.675, 17.147], [8.095, 5.479, 23.101], [8.091, 9.358, 24.555], [9.424, 6.189, 15.98], [6.345, 4.07, 22.617], [6.409, 0.123, 18.757], [2.845, 6.594, 22.81], [10.0, 1.347, 18.515], [4.594, 5.48, 23.101], [1.094, 0.232, 23.087], [8.098, 6.92, 24.621], [7.679, 5.445, 20.976], [9.844, 1.351, 22.801], [5.948, 2.511, 17.487], [6.038, 4.982, 18.859], [1.518, 0.566, 16.489], [7.006, 7.427, 17.51], [4.592, 9.359, 24.558], [4.595, 6.919, 24.624], [1.3, 2.729, 19.878], [6.342, 9.323, 22.605], [4.593, 4.106, 24.57], [9.845, 6.597, 22.799], [4.593, 1.664, 24.615], [9.845, 9.326, 22.603], [6.346, 8.069, 24.191], [7.189, 6.658, 19.417], [5.538, 7.858, 19.98], [2.845, 9.32, 22.604], [4.76, 1.29, 18.584], [9.692, 1.691, 20.358], [0.933, 0.231, 20.972], [6.252, 4.894, 16.197], [1.094, 5.48, 23.1], [9.845, 8.067, 24.186], [1.096, 4.106, 24.572], [1.094, 1.663, 24.618], [8.214, 0.369, 20.981], [2.845, 8.069, 24.192], [2.844, 1.346, 22.799], [8.101, 2.915, 19.982], [6.421, 3.831, 20.534], [9.845, 2.813, 24.199], [6.344, 2.812, 24.197], [4.44, 5.399, 20.99], [2.695, 9.968, 20.57], [8.093, 4.105, 24.573], [3.145, 5.159, 18.743], [2.843, 4.07, 22.616], [3.638, 5.367, 16.121], [8.185, 8.322, 20.031], [4.593, 0.23, 23.085], [1.09, 6.918, 24.621], [6.344, 1.347, 22.803], [2.94, 9.703, 16.895], [2.72, 4.043, 20.455], [8.094, 1.664, 24.619], [4.712, 4.178, 17.376], [2.333, 8.074, 20.196], [3.324, 2.652, 17.666], [3.638, 7.84, 17.751], [1.093, 9.358, 24.557], [1.3, 2.123, 17.804], [8.094, 0.233, 23.086], [0.426, 7.779, 17.9], [2.887, 0.244, 18.764], [6.658, 9.632, 20.406], [2.844, 2.812, 24.195], [3.127, 8.762, 15.15], [8.349, 2.282, 15.845], [9.008, 6.115, 18.708], [4.644, 0.032, 20.875], [1.426, 5.934, 16.56], [10.32, 0.648, 14.495], [4.627, 0.131, 16.763], [4.314, 0.116, 12.929], [1.329, 5.459, 20.925], [8.558, 9.048, 15.766], [10.451, 7.306, 20.243], [5.29, 7.042, 15.896], [7.019, 0.555, 16.0], [0.55, 3.774, 17.039], [8.383, 3.98, 17.177], [9.039, 5.358, 13.018], [6.892, 3.759, 13.765], [9.075, 7.474, 13.848]]}, "structure_after_r2SCAN": {"cell_angstrom": [10.5, 10.5, 30.0], "elements": "O O Si O Si O O O O O Si Si O O O O O O O Si O O Si O O O O O Si O O O O Si O Si O Si O O Si O O O Si O O O Si O Si Si Si Si Si O O O O O O O O O Si Si Si Si O Si O Si Hf O O O Hf Hf O O O O O O Hf Hf O O O O O O O O O O O O O O O Hf Hf O O Hf Hf O O Hf Hf O O O Hf O O Hf Hf Hf O Hf O O O O O Hf O O Hf Hf O Hf O O O O Hf Hf O O Hf Hf O O O O La Tl O O O O La La La O La O Tl La", "tags": "000100110111100000111011001101010000010101100100101111111100111110000000112212212121222121111221222222112111122221221122112121122211211112121112111111111111111111", "positions_angstrom": [[3.497, 2.172, 6.474], [4.709, 10.22, 8.801], [0.591, 2.062, 8.836], [7.377, 2.515, 9.411], [2.102, 1.363, 6.484], [1.678, 7.81, 5.376], [0.844, 2.052, 10.396], [3.003, 3.436, 11.378], [9.574, 1.588, 8.492], [8.585, 0.403, 10.665], [6.963, 3.968, 9.902], [9.56, 4.982, 11.592], [5.652, 3.958, 10.87], [1.025, 2.388, 5.819], [9.637, 4.157, 6.567], [4.038, 8.484, 6.028], [7.383, 0.137, 8.443], [5.687, 0.768, 6.634], [4.369, 5.382, 12.566], [4.17, 4.523, 11.204], [9.99, 6.224, 10.622], [10.448, 8.305, 9.109], [4.552, 0.996, 9.804], [8.268, 4.38, 10.771], [1.365, 6.654, 7.757], [8.922, 6.267, 8.188], [8.139, 8.14, 10.168], [2.327, 7.793, 10.031], [2.509, 8.99, 6.134], [6.727, 9.564, 11.969], [2.26, 10.498, 5.609], [3.152, 0.674, 10.598], [4.19, 7.248, 8.405], [8.236, 1.189, 9.311], [9.948, 6.637, 5.841], [6.011, 10.142, 7.775], [7.526, 5.428, 6.147], [3.762, 7.063, 9.922], [5.747, 3.474, 6.549], [1.885, 9.563, 12.582], [4.978, 2.168, 7.088], [0.778, 7.649, 14.292], [0.368, 3.993, 11.911], [4.911, 2.234, 8.732], [9.001, 5.64, 6.696], [4.704, 7.566, 11.15], [5.216, 6.1, 6.509], [1.629, 1.094, 8.033], [2.054, 8.51, 13.832], [0.963, 3.523, 8.196], [2.792, 0.35, 12.176], [9.32, 7.203, 9.492], [5.816, 0.361, 12.435], [1.506, 2.857, 11.62], [4.666, 6.992, 12.686], [3.623, 5.464, 10.031], [3.374, 7.574, 13.489], [1.879, 1.65, 12.684], [6.573, 4.87, 8.602], [2.074, 9.091, 7.687], [5.946, 7.263, 13.616], [5.639, 1.157, 11.002], [9.289, 9.088, 12.357], [6.454, 1.11, 13.695], [8.207, 9.424, 11.241], [6.244, 4.941, 6.995], [4.938, 7.596, 7.037], [1.471, 7.997, 8.682], [6.199, 8.6, 7.309], [1.042, 6.544, 6.158], [1.518, 5.007, 5.874], [0.704, 3.779, 6.594], [3.326, 7.664, 19.539], [4.101, 3.628, 20.096], [5.795, 7.422, 22.833], [9.295, 4.899, 22.644], [8.615, 8.255, 17.055], [7.545, 6.307, 23.126], [7.54, 10.186, 24.579], [8.981, 6.71, 15.962], [5.795, 4.898, 22.642], [5.896, 0.794, 18.762], [2.294, 7.422, 22.835], [9.444, 2.112, 18.558], [4.044, 6.308, 23.125], [0.543, 1.06, 23.111], [7.548, 7.747, 24.646], [7.116, 6.284, 20.985], [9.294, 2.179, 22.825], [5.502, 3.241, 17.692], [5.419, 5.867, 18.93], [1.012, 1.183, 16.52], [6.561, 8.251, 17.457], [4.042, 10.187, 24.583], [4.044, 7.746, 24.648], [0.785, 3.481, 19.899], [5.792, 10.15, 22.63], [4.043, 4.933, 24.594], [9.294, 7.425, 22.824], [4.042, 2.491, 24.64], [9.295, 10.153, 22.628], [5.795, 8.897, 24.216], [6.682, 7.477, 19.372], [5.033, 8.635, 20.01], [2.294, 10.148, 22.629], [4.248, 1.988, 18.654], [9.157, 2.488, 20.396], [0.407, 1.017, 20.989], [5.843, 5.537, 16.348], [0.543, 6.307, 23.124], [9.295, 8.895, 24.21], [0.545, 4.934, 24.596], [0.544, 2.491, 24.642], [7.66, 1.191, 21.008], [2.294, 8.896, 24.216], [2.293, 2.174, 22.824], [7.578, 3.754, 19.996], [5.87, 4.68, 20.566], [9.294, 3.641, 24.223], [5.794, 3.64, 24.222], [3.884, 6.184, 21.031], [2.153, 10.715, 20.584], [7.543, 4.933, 24.598], [2.586, 5.894, 18.766], [2.292, 4.898, 22.64], [3.238, 5.994, 16.147], [7.674, 9.097, 20.083], [4.042, 1.058, 23.11], [0.539, 7.746, 24.646], [5.794, 2.174, 22.827], [2.492, 10.357, 16.863], [2.175, 4.817, 20.487], [7.544, 2.491, 24.644], [4.237, 4.857, 17.484], [1.847, 8.82, 20.186], [2.83, 3.323, 17.69], [3.23, 8.54, 17.732], [0.543, 10.186, 24.582], [0.814, 2.742, 17.823], [7.544, 1.061, 23.11], [-0.031, 8.421, 17.832], [2.372, 0.916, 18.749], [6.144, 10.381, 20.454], [2.294, 3.64, 24.22], [2.584, 9.322, 15.154], [7.795, 2.735, 15.913], [8.49, 6.852, 18.704], [4.1, 0.853, 20.863], [0.995, 6.464, 16.521], [9.856, 0.917, 14.388], [4.145, 0.851, 16.76], [4.246, 0.047, 12.864], [0.763, 6.229, 20.961], [8.212, 9.584, 15.627], [9.936, 8.032, 20.199], [4.888, 7.586, 15.811], [6.586, 0.939, 16.135], [0.043, 4.347, 17.02], [7.875, 4.442, 17.302], [8.997, 5.44, 13.008], [6.781, 3.86, 13.76], [8.581, 7.542, 13.766]]}, "run_times": ["melt and quench of 2 cells with the learned potential PET-MAD, 64 runs (162 atoms): 4,202 to 8,250 s each on 4 vCPUs (AMD EPYC).", "r²SCAN relaxation, 127 runs (162 atoms): 141 to 1,299 s each on 16 vCPUs (AMD EPYC, Intel Xeon).", "HSE06 single point, 4 runs (162 atoms): 503 to 770 s each on 16 vCPUs (AMD EPYC, Intel Xeon)."]}